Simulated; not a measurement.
{"formula": "SrO", "space_group": "Pm-3m", "property": "band gap", "method": {"name": "HSE06, without phonons or spin–orbit coupling, but for the values that name the coupling", "program": "dft", "known_error": "In our tests on four oxides of alkali or alkaline-earth metals to which it gave over 4 eV, HSE06 was 1.0 to 1.7 eV narrower than the measured band gap."}, "notes": ["In hindsight, the tests on four oxides probably overstate HSE06's error by about a fifth, since for Li₂O and CaO they set its indirect gap against a measured one that is probably direct. With its direct gaps for those two, HSE06 is about 0.8 to 1.35 eV too narrow."], "structure": {"cell": {"a": 3.103}, "sites": [["Sr", "1a", 0, 0, 0], ["O", "1b", 0.5, 0.5, 0.5]], "relaxed_in": "r²SCAN", "starting_structure": "a calculated one from the Open Quantum Materials Database"}, "values": {"band_gap_eV": 4.33, "gap_type": "indirect", "valence_top_at": "M", "conduction_bottom_at": "Γ", "least_direct_gap_eV": 4.39, "least_direct_gap_at": "Γ", "band_gap_with_spin_orbit_eV": 4.33}, "measured": ["Measured on SrO (NaCl type, Fm-3m): band gap 6.0 eV (approximate).", "Measured on SrO (Fm-3m): band gap 6.0 eV.", "Measured on SrO (phase not stated): smallest direct gap 5.79 eV (2 K, at X)."], "ground_state": {"method": "r²SCAN", "program": "dft", "energy_above_hull_meV_per_atom": 381, "band_gap_eV": 3.31, "magnetic_order": "none"}, "notes_on_the_results": {"notes": ["Spin–orbit coupling doesn't change the gap in r²SCAN on this structure, and so is taken not to change HSE06's.", "The remaining notes are on the crystal's structure and ground state.", "The crystal lies 381 meV per atom above another structure of this formula, a measured one (COD 7200689) in space group Fm-3m."]}, "run_times": {"this_property": ["HSE06 single point (2 atoms, 256 k-points): 5 s on 16 vCPUs (AMD EPYC).", "r²SCAN+SOC single point with band energies (2 atoms, 500 k-points, with a search for the band edges over many further k-points): 3 s on 4 vCPUs (AMD EPYC).", "Together these used 92 vCPU-seconds.", "Of these, the runs added for a study of the band edges with spin–orbit coupling (methods run: r²SCAN+SOC) used 12 vCPU-seconds.", "A calculation may also rest on runs that weren't added for it."]}}